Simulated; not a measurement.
{"formula": "Mg2CoIrGe2", "space_group": "Ibam", "property": "Bader charges", "method": {"name": "r²SCAN, with Bader's analysis of the density", "program": "our DFT code", "known_error": "In our tests on over 100 crystals, our DFT code's and VASP's mean charges of an element differed by 0.01 e in the median, and by about 0.3 e at most, in perchlorates, where our DFT code's match a calculation with all the electrons."}, "notes": ["A Bader charge is not an oxidation state: in a salt it's usually smaller, and in an alloy it also counts how the atoms share the space.", "Our own script averages the atoms' charges, and gives any maximum of the density on a bond between two like atoms of a non-metal or metalloid to those atoms.", "Electrons between the atoms, as in an electride, count as an atom's unless the density has a maximum there.", "The values leave out spin–orbit coupling.", "The remaining notes are on the crystal's structure and ground state.", "r²SCAN puts the magnetic metals Cr, Fe and Co too low in energy beside many of their compounds, so one that has been made can seem unstable, most of all where that element is among its competing phases.", "r²SCAN can give a metal moments that are too large, or that the real one lacks, and can choose the wrong order."], "caution": "The crystal's structure or ground state is in some doubt; see the notes after the results.", "structure": {"cell": {"a": 5.635, "b": 12.123, "c": 5.731}, "sites": [["Mg", "8j", 0.2465, 0.3425, 0], ["Co", "4a", 0, 0, 0.25], ["Ir", "4b", 0.5, 0, 0.25], ["Ge", "8j", 0.2309, 0.1152, 0]], "relaxed_in": "r²SCAN", "starting_structure": "a calculated one from the Alexandria database"}, "values": {"mean_charges_e": {"Mg": 1.6, "Co": -0.35, "Ir": -1.35, "Ge": -0.75}, "mean_basin_volumes_Å3": {"Mg": 6.3, "Co": 13.9, "Ir": 22.2, "Ge": 24.6}}, "ground_state": {"method": "r²SCAN", "program": "our DFT code", "energy_above_hull_meV_per_atom": 46, "magnetic_order": "antiferromagnetic", "kind_of_order_is_decided_in_this_method": false}, "notes_on_the_results": {"notes": ["The remaining notes are on the crystal's structure and ground state.", "The magnetic order is undecided, since the lowest states are too close to rank with confidence."]}, "run_times": {"this_property": ["Our DFT code, r²SCAN single point with Bader charges (24 atoms, 240 k-points, spin-polarised): 95 s on 16 vCPUs (AMD EPYC)."]}}